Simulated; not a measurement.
{"formula": "Ba2Ca2Cu3HgO8", "space_group": "P4/mmm", "property": "Raman spectrum", "method": {"name": "harmonic modes at Γ, from force constants by displacements in r²SCAN", "program": "The DFT code, with our own scripts for the modes and their symmetries", "known_error": "In our tests on 11 magnets with a gap, ten of them with a U, half of 62 measured Raman lines were met within 1.2%, and nine in ten within 3.8%."}, "notes": ["Only a few kinds of bond are examined in naming a mode's motion, so it may also stretch others.", "Scattering by magnons is left out.", "The values leave out spin–orbit coupling.", "The remaining notes are on the crystal's structure and ground state.", "r²SCAN binds monovalent Cu in oxides too weakly against divalent Cu and the metal, by about 0.1 eV for each Cu atom in our test against measurement. So it makes Cu₂O unstable against CuO and Cu, though the real one is stable.", "r²SCAN can choose the wrong magnetic order, or give one to a crystal that really has none."], "caution": "Some of these results are doubtful; see the notes after them.", "values": {"lines_allowed_by_symmetry": 12, "strongest_line_cm-1": null, "strongest_line_percent_of_area": null, "strongest_line_efficiency_1e-9_per_cm_per_sr": null, "total_efficiency_1e-9_per_cm_per_sr": null, "lines": [{"frequency_cm-1": 37, "symmetry": "Eg", "kinetic_energy_and_motion": "Ba 63%, Cu 17%, O 16%"}, {"frequency_cm-1": 90, "symmetry": "A1g", "kinetic_energy_and_motion": "Cu 45%, Ba 43%"}, {"frequency_cm-1": 110, "symmetry": "Eg", "kinetic_energy_and_motion": "Cu 37%, Ba 23%, O 20%"}, {"frequency_cm-1": 152, "symmetry": "Eg", "kinetic_energy_and_motion": "O 87%"}, {"frequency_cm-1": 155, "symmetry": "A1g", "kinetic_energy_and_motion": "Cu 51%, Ba 49%"}, {"frequency_cm-1": 199, "symmetry": "Eg", "kinetic_energy_and_motion": "Ca 76%, Cu 18%"}, {"frequency_cm-1": 241, "symmetry": "B1g", "kinetic_energy_and_motion": "O 100%"}, {"frequency_cm-1": 298, "symmetry": "A1g", "kinetic_energy_and_motion": "Ca 77%"}, {"frequency_cm-1": 340, "symmetry": "Eg", "kinetic_energy_and_motion": "O 85%"}, {"frequency_cm-1": 423, "symmetry": "A1g", "kinetic_energy_and_motion": "O 76%, Ca 20%"}, {"frequency_cm-1": 577, "symmetry": "Eg", "kinetic_energy_and_motion": "O 87%; stretches Cu–O"}, {"frequency_cm-1": 590, "symmetry": "A1g", "kinetic_energy_and_motion": "O 100%; stretches Hg–O"}], "optical_modes_by_where_symmetry_allows_them": {"Raman": "5A1g + B1g + 6Eg", "infrared": "7A2u + 9Eu", "neither Raman nor infrared": "2B2u"}}, "structure": {"cell": {"a": 3.855, "c": 15.995}, "sites": [["Ba", "2g", 0, 0, 0.3158], ["Ca", "2g", 0, 0, 0.0988], ["Cu", "1c", 0.5, 0.5, 0], ["Cu", "2h", 0.5, 0.5, 0.1925], ["Hg", "1d", 0.5, 0.5, 0.5], ["O", "2f", 0, 0.5, 0], ["O", "2h", 0.5, 0.5, 0.3765], ["O", "4i", 0, 0.5, 0.1959]], "relaxed_in": "r²SCAN", "starting_structure": "a calculated one from the Materials Project"}, "ground_state": {"method": "r²SCAN", "program": "dft", "energy_above_hull_meV_per_atom": 2, "magnetic_order": "antiferromagnetic"}, "notes_on_the_results": {"notes": ["The lines' areas aren't calculated. The DFT code gives a magnet's only in a GGA, and in PBEsol without a U this one has no gap, or almost none.", "In its harmonic spectrum, by frozen waves, a mode at Γ or on the zone's boundary is too soft, beside the calculation's noise, to be sure of its frequency or that it's real.", "The remaining notes are on the crystal's structure and ground state.", "Without a U, the gap in r²SCAN of a compound with moments on an open d shell can be several times too narrow."]}, "run_times": {"this_property": ["r²SCAN finite-difference Γ-point phonons with their ground state, 2 runs (32 atoms, spin-polarised): 8.0 min (50 k-points) and 29 min (196 k-points) on 16 vCPUs (Intel Xeon).", "PBEsol single point (32 atoms, 18 k-points, spin-polarised): 22 s on 4 vCPUs (Intel Xeon).", "Together these used 9.9 vCPU-hours."]}}